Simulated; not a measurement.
{"material": "amorphous SiO₂/largely crystalline HfO₂ with an oxide layer of 50% Ac and 50% Ge", "family": "dipole layers between amorphous silica and largely crystalline hafnia", "design": {"dopant": "Ge", "codopant": "Ac", "share": 50}, "added_cations_1e14_per_cm2": {"Ac": 3.63, "Ge": 3.63}, "method": "Learned potentials made this structure. NEP89 quenched the two films, and PET-MAD relaxed them, and then, with every mass set to 25 u, melted the middle of the stack at 5000 K, held it at 3200 K for 4.5 ps, cooled it to 1400 K in 9 ps and then to 100 K, and relaxed it. r²SCAN at 500 eV (PAW, Γ point, dipole correction) then relaxed it for up to 12 steps, towards 0.12 eV/Å. Atoms tagged 0 stayed where the potentials put them, and those tagged 2 moved as one body. The undoped stacks' and crystalline oxides' values were calculated beforehand in the DFT code, with the same PAW files. A threshold shift is the vacuum step of a blank, which is the same stack with a layer of HfO₂, less this stack's.", "check_against_measurements": "This method missed its check: for six elements, differences between mean shifts were 0.32 V off, where 0.25 was allowed and predicting no change gives 0.44. That supports a large change's direction, and not its size. The other quantities are unchecked. No measured shift was compared for Ac. No measured shift was compared for Ge.", "limits": "There is no silicon channel, gate metal or fixed charge, and the layer was put at the interface by hand. The potentials have no explicit long-range electrostatics. PET-MAD's energies favour large dipoles more than r²SCAN's do, so it probably exaggerates differences between layers. The slab's free faces can set its gap. The melt's height is fixed by an assumed volume for each oxide, which the added thickness mostly repeats.", "note": "This is one small glass. Its step scatters from glass to glass by 0.6 to 1.2 V, depending on the layer, so only the mean of many is a prediction. A state's shares are as the DFT code divides it among the atoms, and another division would give other shares.", "zero_of_the_shifts": "The blank only adds HfO₂ to HfO₂, which should shift nothing, yet its vacuum step lies 0.26 ± 0.05 V from that of the stack with no layer, for an unknown cause. So the zero of these shifts is unsure by about that much, and those from the blank were mostly more negative than the measured ones.", "threshold_shift_of_all_cells_V": {"mean": -0.442, "standard_error": 0.082, "cells": 124, "mean_from_the_stack_with_no_layer": -0.177}, "r2SCAN": {"vacuum_step_hafnia_less_silica_eV": -1.434, "slab_gap_eV": 3.58, "highest_filled_state_shares": {"O": 0.92, "Si": 0.01, "Hf": 0.02, "Ac": 0.05, "Ge": 0.0}, "lowest_empty_state_shares": {"O": 0.59, "Si": 0.01, "Hf": 0.07, "Ac": 0.04, "Ge": 0.29}, "threshold_shift_V": 0.549, "largest_force_left_eV_per_angstrom": 0.083, "dopants": {"Ac": {"effective_coordination_number": 5.4, "oxygen_bond_angstrom": 2.506, "share_of_its_oxygens_on_Si": 0.33, "share_of_its_oxygens_on_Hf": 0.48}, "Ge": {"effective_coordination_number": 4.17, "oxygen_bond_angstrom": 1.78, "share_of_its_oxygens_on_Si": 0.0, "share_of_its_oxygens_on_Hf": 0.69}}, "Si_O_Si_bridges": 46, "oxygens_on_one_Si": 4, "O_O_bonds": 0}, "structure_from_the_learned_potentials": {"cell_angstrom": [10.5, 10.5, 30.0], "elements": "O Si O O O O Si O O O Si O O Si O O Si Si Si O O Si O O O Si Si O Si O O O Si O O Si Si O O Si O Si O Si O O O O Si Si O O Si O O Si O O Si O O O O O O O Si O O O Si O O O Hf O O O O O Hf O O Hf O O Hf O O O Hf O O O Hf O O O Hf O Hf O O O O O O O O O O O Hf O O Hf Hf Hf O O Hf O O Hf Hf Hf Hf Hf Hf Hf O O O Hf Hf Hf O O O O O O Hf O O Ac Ge O Ge O Ge O Ac O Ac O O O Ac Ge O O O O O O", "tags": "0100100010110011011101001011001101001001100010000001001000010111011011111122122211121122122121122121112221121222221121222221212221111111211112121111111111111111111111", "positions_angstrom": [[7.891, 5.193, 6.609], [8.601, 1.993, 11.518], [6.822, 0.282, 8.339], [1.609, 0.13, 8.289], [1.798, 1.878, 10.538], [0.536, 1.276, 6.168], [8.693, 3.921, 7.273], [8.406, 7.182, 8.31], [3.399, 9.068, 12.137], [0.491, 7.145, 8.202], [8.799, 4.731, 10.365], [7.805, 1.787, 10.127], [2.058, 3.404, 5.659], [9.74, 7.282, 9.249], [9.69, 6.125, 10.411], [7.016, 8.981, 10.324], [4.563, 2.6, 8.548], [2.058, 8.587, 11.335], [3.331, 5.065, 11.943], [7.276, 5.131, 10.734], [5.439, 8.671, 8.042], [10.225, 10.245, 10.471], [3.94, 5.146, 5.52], [1.858, 6.798, 5.93], [2.884, 5.412, 10.412], [4.308, 0.776, 6.219], [5.976, 5.97, 11.154], [1.257, 9.937, 10.9], [6.03, 9.64, 9.192], [7.02, 7.79, 6.136], [5.842, 9.811, 12.535], [3.882, 1.122, 12.143], [7.302, 1.797, 8.605], [9.712, 8.78, 9.945], [4.41, 7.724, 5.774], [0.564, 7.515, 6.606], [6.943, 8.7, 11.933], [9.622, 7.086, 5.978], [4.414, 2.258, 5.47], [3.164, 2.273, 11.268], [9.502, 0.576, 11.692], [1.221, 1.483, 9.092], [6.127, 2.892, 8.645], [3.434, 6.524, 6.256], [4.976, 5.011, 11.984], [3.928, 3.719, 7.593], [5.436, 10.142, 5.862], [4.317, 1.161, 7.81], [8.194, 6.815, 6.73], [3.628, 3.622, 6.004], [8.135, 2.38, 7.321], [2.851, 5.847, 13.234], [0.884, 2.815, 6.588], [3.536, 6.479, 7.866], [10.189, 0.986, 9.378], [1.424, 10.497, 6.667], [8.848, 4.271, 8.834], [2.868, 0.084, 5.931], [5.616, 8.594, 6.425], [9.927, 3.768, 17.432], [0.703, 9.109, 6.349], [6.441, 7.176, 12.131], [2.911, 3.499, 12.29], [4.812, 10.211, 10.129], [10.112, 3.799, 6.5], [4.107, 2.728, 10.065], [3.536, 6.611, 9.481], [1.507, 2.741, 8.104], [5.116, 6.618, 9.932], [8.182, 8.91, 12.907], [4.47, 10.18, 11.718], [2.677, 7.894, 9.98], [10.217, 8.511, 20.036], [7.982, 9.04, 18.645], [10.124, 0.709, 23.0], [8.377, 10.093, 22.714], [10.339, 3.298, 20.185], [6.625, 9.771, 24.525], [8.376, 7.369, 22.522], [8.372, 2.12, 22.514], [9.97, 4.987, 19.175], [3.272, 0.282, 17.526], [5.259, 1.647, 18.816], [4.874, 8.623, 24.103], [10.156, 6.09, 20.909], [4.632, 9.438, 19.163], [1.373, 8.625, 24.106], [1.373, 4.846, 22.716], [6.362, 2.462, 15.964], [4.874, 10.094, 22.711], [8.373, 3.37, 24.1], [4.877, 6.57, 18.771], [8.374, 4.844, 22.714], [2.845, 8.774, 20.635], [8.319, 7.82, 20.368], [3.125, 2.078, 24.47], [3.128, 7.329, 24.478], [1.346, 5.755, 18.914], [6.624, 5.958, 23.005], [3.21, 0.961, 20.843], [4.816, 1.662, 16.884], [3.186, 6.206, 20.779], [4.872, 4.846, 22.715], [6.621, 7.33, 24.473], [6.623, 2.078, 24.468], [2.766, 3.336, 19.926], [1.978, 8.415, 18.351], [4.87, 7.37, 22.518], [7.965, 3.823, 19.349], [4.872, 2.12, 22.514], [10.12, 2.077, 24.473], [1.373, 10.095, 22.713], [3.123, 0.709, 22.999], [1.37, 7.372, 22.524], [5.145, 4.227, 19.754], [8.507, 2.124, 20.394], [8.375, 8.622, 24.104], [3.374, 5.043, 18.799], [3.122, 9.771, 24.526], [1.37, 2.122, 22.516], [4.872, 3.37, 24.1], [10.126, 9.769, 24.529], [10.121, 7.327, 24.482], [1.345, 7.352, 20.364], [10.123, 5.96, 23.008], [1.337, 1.918, 20.437], [1.372, 3.373, 24.102], [6.626, 0.707, 22.998], [3.122, 5.961, 23.007], [7.862, 3.063, 17.206], [3.798, 3.662, 17.329], [7.713, 1.991, 12.824], [6.666, 1.2, 20.802], [6.598, 5.421, 18.973], [4.804, 7.772, 20.46], [4.625, 2.454, 20.472], [6.623, 4.519, 24.528], [8.47, 6.383, 18.909], [8.181, 1.329, 18.503], [6.913, 4.771, 17.136], [6.084, 0.06, 16.958], [10.123, 4.518, 24.53], [6.488, 10.348, 18.986], [3.122, 4.519, 24.53], [6.641, 6.364, 20.845], [9.97, 9.721, 17.698], [2.34, 0.389, 16.033], [8.975, 2.317, 15.614], [1.923, 7.654, 16.734], [9.322, 3.497, 11.301], [2.89, 9.902, 19.174], [3.476, 1.473, 15.257], [7.463, 0.487, 14.56], [1.38, 0.381, 19.155], [3.311, 4.39, 15.039], [9.285, 9.717, 15.381], [1.988, 9.203, 15.619], [1.074, 3.861, 15.097], [10.084, 7.968, 14.042], [0.089, 2.857, 16.022], [2.97, 6.274, 16.678], [10.024, 0.905, 20.902], [0.243, 7.403, 16.397], [1.069, 7.819, 12.308], [0.84, 1.265, 16.415], [6.558, 8.896, 20.625]]}, "structure_after_r2SCAN": {"cell_angstrom": [10.5, 10.5, 30.0], "elements": "O Si O O O O Si O O O Si O O Si O O Si Si Si O O Si O O O Si Si O Si O O O Si O O Si Si O O Si O Si O Si O O O O Si Si O O Si O O Si O O Si O O O O O O O Si O O O Si O O O Hf O O O O O Hf O O Hf O O Hf O O O Hf O O O Hf O O O Hf O Hf O O O O O O O O O O O Hf O O Hf Hf Hf O O Hf O O Hf Hf Hf Hf Hf Hf Hf O O O Hf Hf Hf O O O O O O Hf O O Ac Ge O Ge O Ge O Ac O Ac O O O Ac Ge O O O O O O", "tags": "0100100010110011011101001011001101001001100010000001001000010111011011111122122211121122122121122121112221121222221121222221212221111111211112121111111111111111111111", "positions_angstrom": [[7.891, 5.193, 6.609], [8.565, 2.019, 11.532], [6.822, 0.282, 8.339], [1.609, 0.13, 8.289], [1.849, 1.81, 10.523], [0.536, 1.276, 6.168], [8.693, 3.921, 7.273], [8.406, 7.182, 8.31], [3.447, 9.136, 12.136], [0.491, 7.145, 8.202], [8.781, 4.721, 10.366], [7.82, 1.803, 10.115], [2.058, 3.404, 5.659], [9.74, 7.282, 9.249], [9.656, 6.123, 10.41], [7.006, 8.882, 10.262], [4.563, 2.6, 8.548], [2.153, 8.611, 11.278], [3.215, 5.09, 11.965], [7.257, 5.073, 10.789], [5.439, 8.671, 8.042], [10.218, 10.234, 10.514], [3.94, 5.146, 5.52], [1.858, 6.798, 5.93], [2.81, 5.517, 10.446], [4.308, 0.776, 6.219], [5.921, 5.888, 11.158], [1.238, 9.921, 10.965], [6.03, 9.64, 9.192], [7.02, 7.79, 6.136], [5.972, 9.762, 12.502], [3.996, 1.176, 12.128], [7.302, 1.797, 8.605], [9.718, 8.789, 9.919], [4.41, 7.724, 5.774], [0.564, 7.515, 6.606], [6.985, 8.576, 11.869], [9.622, 7.086, 5.978], [4.414, 2.258, 5.47], [3.195, 2.267, 11.246], [9.449, 0.57, 11.717], [1.221, 1.483, 9.092], [6.127, 2.892, 8.645], [3.434, 6.524, 6.256], [4.89, 4.97, 12.011], [3.928, 3.719, 7.593], [5.436, 10.142, 5.862], [4.317, 1.161, 7.81], [8.194, 6.815, 6.73], [3.628, 3.622, 6.004], [8.135, 2.38, 7.321], [2.806, 5.74, 13.349], [0.884, 2.815, 6.588], [3.536, 6.479, 7.866], [10.202, 0.982, 9.424], [1.424, 10.497, 6.667], [8.848, 4.271, 8.834], [2.868, 0.084, 5.931], [5.616, 8.594, 6.425], [10.662, 3.201, 17.233], [0.703, 9.109, 6.349], [6.298, 7.131, 12.115], [2.85, 3.496, 12.216], [4.866, 10.255, 10.148], [10.112, 3.799, 6.5], [4.108, 2.778, 10.049], [3.551, 6.626, 9.471], [1.507, 2.741, 8.104], [5.128, 6.474, 9.873], [8.333, 8.605, 12.712], [4.577, 10.209, 11.752], [2.836, 8.012, 9.908], [10.873, 8.034, 19.81], [8.616, 8.549, 18.408], [10.784, 0.282, 22.743], [9.037, 9.666, 22.456], [10.987, 2.831, 19.969], [7.285, 9.344, 24.268], [9.035, 6.942, 22.264], [9.032, 1.692, 22.257], [10.639, 4.498, 18.928], [3.922, -0.249, 17.226], [5.841, 1.126, 18.568], [5.534, 8.196, 23.845], [10.83, 5.606, 20.662], [5.281, 8.936, 18.874], [2.033, 8.198, 23.849], [2.033, 4.42, 22.459], [7.003, 2.035, 15.807], [5.533, 9.667, 22.454], [9.033, 2.943, 23.843], [5.551, 6.096, 18.496], [9.034, 4.417, 22.457], [3.492, 8.301, 20.334], [8.963, 7.362, 20.101], [3.785, 1.651, 24.212], [3.788, 6.902, 24.221], [2.004, 5.263, 18.669], [7.284, 5.531, 22.748], [3.851, 0.557, 20.658], [5.426, 1.205, 16.632], [3.848, 5.746, 20.533], [5.532, 4.419, 22.457], [7.28, 6.903, 24.216], [7.283, 1.651, 24.21], [3.42, 2.859, 19.604], [2.597, 7.905, 18.046], [5.53, 6.944, 22.261], [8.621, 3.349, 19.098], [5.532, 1.693, 22.257], [10.78, 1.65, 24.216], [2.033, 9.668, 22.456], [3.783, 0.282, 22.742], [2.03, 6.946, 22.266], [5.812, 3.744, 19.454], [9.171, 1.647, 20.124], [9.035, 8.196, 23.847], [4.036, 4.559, 18.494], [3.782, 9.344, 24.269], [2.03, 1.695, 22.259], [5.532, 2.943, 23.842], [10.785, 9.342, 24.272], [10.781, 6.9, 24.225], [1.997, 6.871, 20.096], [10.783, 5.533, 22.75], [2.008, 1.446, 20.164], [2.032, 2.946, 23.845], [7.286, 0.28, 22.741], [3.782, 5.534, 22.749], [8.545, 2.598, 16.957], [4.487, 3.189, 17.031], [7.667, 2.021, 12.82], [7.313, 0.755, 20.549], [7.274, 4.956, 18.698], [5.455, 7.296, 20.184], [5.276, 1.985, 20.207], [7.283, 4.092, 24.27], [9.15, 5.909, 18.673], [8.834, 0.85, 18.252], [7.727, 4.375, 16.862], [6.723, -0.403, 16.692], [10.783, 4.091, 24.273], [7.124, 9.873, 18.692], [3.782, 4.092, 24.272], [7.305, 5.892, 20.584], [10.628, 9.194, 17.418], [3.016, -0.176, 15.712], [9.646, 1.876, 15.348], [2.547, 7.139, 16.403], [9.332, 3.505, 11.306], [3.52, 9.35, 18.811], [4.161, 0.912, 14.975], [8.048, 0.124, 14.311], [2.069, -0.093, 18.891], [4.0, 4.024, 14.734], [9.794, 9.149, 15.143], [2.722, 8.635, 15.326], [1.842, 3.238, 14.907], [10.32, 7.299, 13.869], [0.791, 2.291, 15.8], [3.622, 5.782, 16.455], [10.693, 0.444, 20.65], [0.856, 6.903, 16.151], [1.223, 7.638, 12.094], [1.474, 0.64, 16.08], [7.187, 8.431, 20.382]]}, "run_times": ["melt and quench of 2 cells with the learned potential PET-MAD, 64 runs (166 atoms): 2,563 to 6,130 s each on 4 vCPUs (AMD EPYC, Intel Xeon).", "r²SCAN relaxation, 128 runs (166 atoms): 280 to 3,673 s each on 16 vCPUs (AMD EPYC, Intel Xeon).", "HSE06 single point, 4 runs (166 atoms): 729 to 1,142 s each on 16 vCPUs (AMD EPYC)."]}